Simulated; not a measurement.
{"formula": "K2SrGaBr5", "space_group": "Cmc2_1", "property": "relaxed structure and formation energy", "method": {"name": "r²SCAN+rVV10", "program": "dft"}, "notes": ["A learned potential took the relaxation's first steps, and DFT finished it. No distortion of lower symmetry was looked for, except any that an order of spins or orbitals brings, so the crystal may be unstable against one.", "The hull is built from a list of measured and predicted phases of these elements, in the same method. Most of those were relaxed by a learned potential and then loosely by DFT, which in a few left the potential's cell as it was.", "A label such as K1 counts that element's sites, in the structure's order.", "Our list of phases has no other structure of this formula, so none was compared.", "The gap of a halide in r²SCAN+rVV10 is typically 25 to 35% too narrow, by our tests."], "values": {"formation_energy_eV_per_atom": -1.741, "energy_above_hull_meV_per_atom": 114, "cohesive_energy_eV_per_atom": 3.32, "band_gap_eV": 2.93, "gap_is_direct": true, "least_direct_gap_eV": 2.93, "density_g_per_cm3": 3.34, "volume_Å3_per_atom": 35.11, "magnetic_order": "none", "dimensions_of_bonding": 3, "is_polar": true, "nearest_neighbours_Å": {"Ga–Br": 2.88, "Sr–Br": 2.97, "K–Br": 3.22}, "neighbours": {"K1": "6 Br at 3.22 to 3.38 Å [KBr₆ octahedron, angles 72 to 119°]", "K2": "8 Br at 3.33 to 3.64 Å", "Sr": "6 Br at 2.97 to 3.08 Å [SrBr₆ octahedron, angles 86 to 95°]", "Ga": "5 Br at 2.88 to 3.19 Å [distorted GaBr₅ trigonal bipyramid]", "Br1": "1 Sr at 2.97 Å, 2 Ga at 3.00 Å and 2 K at 3.29 and 3.44 Å", "Br2": "2 Sr at 3.08 Å and 3 K (1 at 3.32 and 2 at 3.64 Å)", "Br3": "2 Sr at 3.04 Å, 1 Ga at 3.19 Å and 1 K at 3.42 Å", "Br4": "1 Sr at 3.01 Å, 1 Ga at 3.15 Å and 4 K (2 at 3.38 and 2 at 3.62 Å)", "Br5": "1 Ga at 2.88 Å and 4 K (2 at 3.22 and 2 at 3.33 Å)"}, "lowest_mixture_of_other_formulas": [{"formula": "KSr2Br5", "space_group": "P2_1/c", "share_of_atoms": 0.444, "formation_energy_eV_per_atom": -2.334, "structure_is_from": "the Materials Project"}, {"formula": "KGaBr3", "space_group": "P2_1/c", "share_of_atoms": 0.278, "formation_energy_eV_per_atom": -1.361, "structure_is_from": "OQMD"}, {"formula": "KBr", "space_group": "Fm-3m", "share_of_atoms": 0.222, "formation_energy_eV_per_atom": -1.979, "structure_is_from": "the Materials Project"}, {"formula": "Ga", "share_of_atoms": 0.056}], "energy_above_that_mixture_meV_per_atom": 114}, "structure": {"cell": {"a": 4.486, "b": 19.102, "c": 14.753}, "sites": [["K", "4a", 0, 0.0838, 0], ["K", "4a", 0, 0.1301, 0.3574], ["Sr", "4a", 0, 0.2283, 0.628], ["Ga", "4a", 0, 0.4553, 0.2084], ["Br", "4a", 0, 0.0772, 0.5802], ["Br", "4a", 0, 0.2575, 0.9861], ["Br", "4a", 0, 0.2942, 0.2644], ["Br", "4a", 0, 0.383, 0.6658], ["Br", "4a", 0, 0.4956, 0.8929]], "relaxed_in": "r²SCAN+rVV10", "before_relaxation": {"source": "a calculated one from the Alexandria database", "space_group": "Cmc2_1", "cell": {"a": 4.622, "b": 19.399, "c": 15.363}, "sites": [["K", "4a", 0, 0.076, 0], ["K", "4a", 0, 0.1275, 0.3527], ["Sr", "4a", 0, 0.236, 0.6196], ["Ga", "4a", 0, 0.4483, 0.2045], ["Br", "4a", 0, 0.0832, 0.5815], ["Br", "4a", 0, 0.2497, 0.985], ["Br", "4a", 0, 0.2858, 0.2495], ["Br", "4a", 0, 0.3898, 0.6583], ["Br", "4a", 0, 0.4961, 0.885]]}}, "notes_on_the_results": {"notes": ["Through its 6 Br, Sr shares edges with 2 Sr and 2 Ga, and a corner with 1 Ga. Through its 5 Br, Ga shares edges with 2 Sr, and corners with 1 Sr and 2 Ga (Ga–Br–Ga 97°). That count leaves out K.", "The formation energy is relative to bcc K, fcc Sr (ferromagnetic in r²SCAN+rVV10, unlike the real metal; the moments lower that metal by about 8 meV per Sr atom), α-Ga and solid Br₂.", "No moments survive from a start with parallel spins.", "The band gap is direct, at the zone-boundary point k = (0.5, 0.5, 0). Here k is in the reciprocal axes of the conventional cell."], "on_the_method": {"known_error": "On compounds with a large volume per atom in our tests, it missed measured formation enthalpies by 0.06 eV per atom and volumes by 1.7% on average. Its competing phases and elements may have used any of our builds. Put on one zero, their energies agreed within 0.13 meV per atom in nine of ten, but about one magnetic run in fifty ended in another state."}}, "run_times": {"relaxation_and_ground_state": ["The learned potential PET-MAD, first guess at the structure, which DFT may not use (18 atoms): 19 s on 4 vCPUs (AMD EPYC).", "r²SCAN+rVV10 single point (18 atoms, 20 k-points, spin-polarised): 64 s on 4 vCPUs (Intel Xeon).", "r²SCAN+rVV10 relaxation, 2 runs (18 atoms): 20 s (80 k-points, 2 steps) and 35 s (20 k-points, 8 steps) on 16 vCPUs (Intel Xeon).", "r²SCAN+rVV10 single point with band energies, 2 runs (18 atoms, 20 k-points): 18 s (bands at 23 k-points) and 31 s (bands at 55 k-points) on 16 vCPUs (Intel Xeon).", "Together these used 33 vCPU-minutes."]}}